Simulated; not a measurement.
{"formula": "HfFe4Zn8", "space_group": "I4/mmm", "property": "relaxed structure and formation energy", "method": {"name": "r²SCAN", "program": "dft", "known_error": "On magnetic metals in our tests, it missed measured formation enthalpies by 0.08 eV per atom and volumes by 2% on average. Its competing phases and elements may have used any of our builds. Put on one zero, their energies agreed within 0.13 meV per atom in nine of ten, but about one magnetic run in fifty ended in another state."}, "notes": ["A learned potential took the relaxation's first steps, and DFT finished it. No distortion of lower symmetry was looked for, except any that an order of spins or orbitals brings, so the crystal may be unstable against one.", "The values with spin–orbit coupling rest on a further run, with no atom moved and the spins started along c. All the others leave it out.", "The hull is built from a list of measured and predicted phases of these elements, in the same method. Most of those were relaxed by a learned potential and then loosely by DFT, which in a few left the potential's cell as it was.", "In our tests the cohesive energies of 22 transition metals missed by 0.4 eV per atom on average, and a compound carries its elements' errors in proportion.", "The states at the Fermi level are averaged over about 0.1 eV.", "A label such as Zn1 counts that element's sites, in the structure's order.", "The formation energy is relative to hcp Hf, ferromagnetic bcc Fe and hcp Zn.", "Our list of phases has no other structure of this formula, so none was compared.", "r²SCAN puts the magnetic metals Cr, Fe and Co too low in energy beside many of their compounds, so one that has been made can seem unstable, most of all where that element is among its competing phases. In our tests, the formation energies of CoSb, Co₂P, Zr₂Co, HfCo₂, FeGe, FeSi and Cr₃Si lay about 0.1 to 0.2 eV per atom above measured ones, but those of Pt's alloys with Cr or Fe (CrPt₃, FePt, FePt₃ and Fe₃Pt) lay about as far below.", "r²SCAN can give a metal moments that are too large, or that the real one lacks, and can choose the wrong order."], "values": {"formation_energy_eV_per_atom": -0.013, "energy_above_hull_meV_per_atom": 93, "cohesive_energy_eV_per_atom": 2.84, "band_gap_eV": 0.0, "states_at_fermi_level_per_eV_per_atom": 0.62, "unenhanced_sommerfeld_coefficient_mJ_per_K2_per_mol_of_atoms": 1.46, "density_g_per_cm3": 8.44, "volume_Å3_per_atom": 14.0, "magnetic_order": "antiferromagnetic", "kind_of_order_is_decided_in_this_method": true, "net_moment_μB_per_formula_unit": 0.0, "formation_energy_with_spin_orbit_eV_per_atom": -0.013, "band_gap_with_spin_orbit_eV": 0.0, "states_at_fermi_level_with_spin_orbit_per_eV_per_atom": 0.62, "dimensions_of_bonding": 3, "is_polar": false, "nearest_neighbours_Å": {"Fe–Zn": 2.49, "Hf–Zn": 2.89}, "neighbours": {"Hf": "12 Zn (4 at 2.89 and 8 at 3.12 Å) and 8 Fe at 3.26 Å", "Fe": "8 Zn (4 at 2.49 and 4 at 2.59 Å), 2 Fe at 2.50 Å and 2 Hf at 3.26 Å [icosahedron]", "Zn1": "4 Fe at 2.59 Å, 9 Zn (5 at 2.71 to 2.77 and 4 at 3.17 Å) and 1 Hf at 2.89 Å", "Zn2": "4 Fe at 2.49 Å, 6 Zn (2 at 2.62, 2 at 2.71 and 2 at 2.77 Å) and 2 Hf at 3.12 Å [distorted icosahedron]"}, "lowest_mixture_of_other_formulas": [{"formula": "Hf5Zn39", "space_group": "C2/m", "share_of_atoms": 0.677, "formation_energy_eV_per_atom": -0.155, "structure_is_by_analogy": true}, {"formula": "Fe", "share_of_atoms": 0.301}, {"formula": "Fe4Zn9", "space_group": "I-43m", "share_of_atoms": 0.022, "formation_energy_eV_per_atom": -0.031, "structure_is_from": "the Materials Project"}], "energy_above_that_mixture_meV_per_atom": 93}, "structure": {"cell": {"a": 8.526, "c": 5.008}, "sites": [["Hf", "2a", 0, 0, 0], ["Fe", "8f", 0.25, 0.25, 0.25], ["Zn", "8i", 0.3394, 0, 0], ["Zn", "8j", 0.2827, 0.5, 0]], "relaxed_in": "r²SCAN", "before_relaxation": {"source": "a guess, made by putting other elements into a known structure and scaling its cell", "space_group": "I4/mmm", "cell": {"a": 8.518, "c": 5.06}, "sites": [["Hf", "2a", 0, 0, 0], ["Fe", "8f", 0.25, 0.25, 0.25], ["Zn", "8i", 0.3388, 0, 0], ["Zn", "8j", 0.2827, 0.5, 0]]}}, "run_times": {"relaxation_and_ground_state": ["The learned potential PET-OMat, first guess at the structure, which DFT may not use (13 atoms): 12 s on 4 vCPUs (AMD EPYC).", "r²SCAN single point, 3 runs (13 atoms): from 15 s (256 k-points, light settings) to 25 s (256 k-points, spin-polarised, light settings) on 4 vCPUs (Intel Xeon), summing to 58 s.", "r²SCAN single point, 10 runs (spin-polarised): from 6 s (13 atoms, 256 k-points, light settings) to 72 s (26 atoms, 128 k-points, light settings) on 16 vCPUs, summing to 4.3 min.", "r²SCAN relaxation, 3 runs (spin-polarised): from 25 s (13 atoms, 256 k-points, 4 steps) to 3.2 min (26 atoms, 128 k-points, 6 steps) on 16 vCPUs (Intel Xeon), summing to 4.9 min.", "r²SCAN single point with band energies (13 atoms, 500 k-points, bands at 224 k-points, spin-polarised): 70 s on 16 vCPUs (Intel Xeon).", "r²SCAN single point with density of states (13 atoms, 6×6×6 k-mesh, 12×12×12 k-mesh for the density of states, spin-polarised): 24 s on 16 vCPUs (Intel Xeon).", "r²SCAN+SOC single point with density of states (13 atoms, 6×6×6 k-mesh, 12×12×12 k-mesh for the density of states): 2.0 min on 16 vCPUs (Intel Xeon).", "Together these used 3.5 vCPU-hours."]}}